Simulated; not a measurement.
{"material": "amorphous B₆₁Si₂₃Y₁₆ oxide", "nominal_atomic_percent": {"B": 23.33, "O": 61.76, "Si": 8.8, "Y": 6.12}, "how_its_cells_were_made": "The learned potential PET-MAD-S 1.6 cooled 6 melts of about 102 atoms (starting temperature 3600 to 4400 K) at 99 to 120 K/ps, with its pressure corrected to DFT's, to 45% of their starting temperature, and then to 300 K in a few ps. VASP, in r²SCAN+rVV10 without spin, then relaxed each glass's atoms and volume at 0 K. Springs kept the hot anions from pairing. So fast a quench leaves more disorder than a real glass has, and the composition may really crystallise or unmix.", "caution": "Some of these results are doubtful; see the notes after them.", "cells": 6, "density": {"method": "The volume that VASP's r²SCAN+rVV10 gave after the learned potential's quench.", "known_error": "It was 4% from the measured density (root mean square) in 45 oxide glasses and dense films.", "g_per_cm3": 2.72}, "thermal_conductivity": {"method": "Calculated by the harmonic theory of Allen and Feldman, in r²SCAN+rVV10 without spin, by our plane-wave PAW DFT code. That relaxed each cell's atoms again at its volume, to 0.003 eV/Å, and found its force constants by perturbation theory, at 500 eV and Γ. They were interpolated to 4×4×4 wavevectors, with the long-ranged forces of the Born charges. A mode's diffusivity sums its couplings to the others by the heat flux, and we gave that sum's delta function a Gaussian's standard deviation of 1.7 meV, which is four spacings of the lower half of the modes. The modes have Bose–Einstein statistics, and the structure is frozen at every temperature. Anharmonicity, the long free paths of sound waves, any electrons' heat and a film's interfaces are left out.", "known_error": "It usually reads low, and it failed its check on films. For about 55 bulk oxide glasses at room temperature, it gave a median 0.8 of the measured value, and 0.65 to 1.1 for eight in ten. About a quarter of those were measured as diffusivities, which we multiplied by our own heat capacities. For 19 oxide and nitride films the median was 0.8 too, but that range was 0.5 to 1.6, and it predicted the changes between one laboratory's films no better than assuming none. In–Zn and In–Ga–Zn oxides read 0.45 to 0.75, and no oxide of Hf or Zr could be checked. Other temperatures are nearly unchecked, and the cold values can be much lower still, as Si₃N₄'s was at 100 K.", "numerical_tests": "In tests on three to fourteen oxide cells each, other k-points, a higher cutoff or HSE06 moved the value at 300 K by under 2%. Twice the atoms moved Al₂O₃'s by 2%, and SiO₂'s by −1 ± 8%. VASP's force constants, with our own sum, agreed within 3% in two cells.", "at_300_k_w_per_m_k": 0.653, "its_standard_error_over_the_cells": 0.03, "by_cell_at_300_k_w_per_m_k": {"1": 0.674, "2": 0.612, "3": 0.703, "4": 0.705, "5": 0.535, "6": 0.69}, "thermal_diffusivity_at_300_k_mm2_per_s": 0.343, "by_temperature_w_per_m_k": {"100 K": 0.345, "150 K": 0.458, "200 K": 0.54, "250 K": 0.603, "300 K": 0.653, "400 K": 0.728, "500 K": 0.78, "600 K": 0.817}}, "minimum_thermal_conductivity": {"method": "Cahill and Pohl's formula, for comparison, with the speeds of sound from Voigt's averages of VASP's r²SCAN+rVV10 elastic constants. For those a learned potential proposed how the ions follow a strain.", "known_error": "For about 75 oxides and nitrides, the value at 300 K was a median 1.0 times the measured one, and 0.7 to 1.6 for eight in ten. Such cells' Young's moduli average about a fifth under the measured ones, so the speeds are probably a tenth low.", "longitudinal_and_transverse_speeds_km_per_s": [5.31, 3.0], "at_300_k_w_per_m_k": 1.0, "at_high_temperature_w_per_m_k": 1.2}, "thermodynamics": {"method": "Our harmonic sums over the same r²SCAN+rVV10 modes of our DFT code, at constant volume.", "known_error": "They weren't checked against measurements. They leave out anharmonicity, expansion, the glass transition and the configurational entropy.", "heat_capacity_j_per_g_k": {"100 K": 0.268, "150 K": 0.402, "200 K": 0.517, "250 K": 0.615, "300 K": 0.699, "400 K": 0.832, "500 K": 0.927, "600 K": 0.996}, "vibrational_entropy_at_300_k_j_per_k_and_mole_of_atoms": 14.2, "zero_point_energy_mev_per_atom": 113.0}, "vibrations": {"method": "Our sums over the same harmonic r²SCAN+rVV10 modes and Allen–Feldman diffusivities of our DFT code, with the cells pooled. A participation ratio is 1 where all atoms share a mode's energy equally.", "known_error": "They weren't checked against measurements. In four cells of various glasses, VASP's wavenumbers agreed within about 5 cm⁻¹ (root mean square). So small a cell describes the lowest band poorly, and overstates a localised mode's participation ratio.", "columns": ["per cent of the modes", "their mean diffusivity in mm²/s", "per cent of the conductivity at 300 K", "their mean participation ratio at Γ", "per cent of the infrared intensity at Γ, by the Born charges of every cell"], "by_wavenumber_per_cm": {"0 to 100": [6.8, 0.66, 22.6, 0.35, 0.2], "100 to 200": [13.0, 0.453, 29.0, 0.35, 1.2], "200 to 300": [10.8, 0.336, 16.7, 0.35, 2.2], "300 to 400": [9.5, 0.274, 10.6, 0.36, 2.8], "400 to 500": [8.3, 0.254, 7.5, 0.36, 3.5], "500 to 600": [7.7, 0.192, 4.4, 0.3, 3.9], "600 to 700": [8.2, 0.173, 3.4, 0.25, 4.7], "700 to 800": [5.8, 0.178, 2.0, 0.24, 3.2], "800 to 900": [4.3, 0.181, 1.2, 0.21, 6.1], "900 to 1000": [4.2, 0.151, 0.7, 0.16, 7.5], "1000 to 1100": [5.0, 0.161, 0.7, 0.17, 10.2], "1100 to 1200": [3.8, 0.142, 0.3, 0.14, 10.9], "1200 to 1300": [3.4, 0.17, 0.3, 0.12, 14.3], "1300 to 1400": [4.2, 0.224, 0.3, 0.14, 13.4], "1400 to 1500": [3.6, 0.258, 0.2, 0.11, 10.9], "1500 to 1600": [1.3, 0.263, 0.1, 0.08, 3.9], "1900 to 2000": [0.1, 0.053, 0.0, 0.02, 0.7], "2000 to 2100": [0.2, 0.028, 0.0, 0.02, 0.4]}}, "dielectric_response": {"method": "Perturbation theory in r²SCAN+rVV10 by our DFT code, on a shifted 2×2×2 mesh, with the ions' part from the harmonic modes at Γ. One soft mode can dominate that part in a cell, so these are medians over every cell.", "known_error": "These weren't themselves checked against measurements. In 356 oxide cells both constants were a median 2% above those of a method in VASP, whose static constant erred by about 25% against measured oxides. That one was 1.6 to 1.8 times too high for five of nine films with much La or Zr, and only 0.4 to 0.6 of the four highest measured constants, those of Nb₂O₅, SrTa₂O₆, LaLuO₃ and a bismuth borate.", "electronic_dielectric_constant": 2.54, "static_dielectric_constant": 5.69, "mean_born_charges_e": {"B": 2.3, "O": -1.69, "Si": 3.29, "Y": 3.6}}, "notes_on_the_results": {"caution": ["In these cells, as last relaxed in r²SCAN+rVV10 by our DFT code, boron has only two neighbours within 2 Å at 4 of 143 sites. The learned potential's fast quench often leaves such atoms, which a real glass needn't have. In r²SCAN+rVV10, cells with them typically have a harmonic mode at 1,800 to 2,100 cm⁻¹, which cells without them lack."]}, "run_times": ["r²SCAN+rVV10 relaxation, perturbation theory with a field and Allen–Feldman sums in our DFT code, 6 runs (102 atoms): 365 to 479 s each on 16 vCPUs (AMD EPYC)."]}